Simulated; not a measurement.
{"formula": "Ca2Pd4AgGa3", "space_group": "P-4m2", "property": "optical response and colour of a metal", "method": {"name": "r²SCAN", "program": "dft", "known_error": "In our tests on 21 metals, its reflectance near 633 nm missed the measured one by 4 percentage points in the median, but by 19 to 28 in copper, TiN and AuAl₂, and in an earlier test by 38 in VN."}, "notes": ["The spectrum is that of independent particles, without local fields or spin–orbit coupling. The free electrons' damping isn't calculated, but taken as 0.1 eV. The transitions between bands are smeared by 0.1 eV, and their lifetimes, which would smooth peaks and dips, are left out.", "A reflectance is a flat surface's at normal incidence, and the colour is that of its mirror reflection in daylight. They and ε are means over polarisations. The film is free-standing and has that mean ε, and the sunlight is AM1.5G. The sphere is far smaller than the wavelength, and a value for a range is a mean over photon energy.", "The lowest plasmon is taken as the first energy at which ε₁ rises through zero with an ε₂ under 2, or under 5 if that zero is sharp. The strongest peak of energy loss can lie far higher. Over 8 eV ε₁ often grazes zero, so the plasmon can be many eV wide, and another zero could have counted. Its energy hasn't been tested against measurement."], "values": {"unscreened_plasma_energy_of_free_electrons_eV": 4.59, "least_unscreened_plasma_energy_over_polarisations_eV": 4.47, "polarisation_of_plasmon_and_onset": "none, as they are those of the mean ε", "lowest_plasmon_eV": 10.73, "interband_onset_eV": null, "reflectance_percent": {"450 nm": 53, "550 nm": 67, "633 nm": 70, "650 nm": 70}, "permittivity_at_633_nm": {"ε1": -12, "ε2": 14}, "interband_ε2": {"0.5 eV": 104, "0.75 eV": 50, "1 eV": 36, "1.25 eV": 32, "1.5 eV": 19, "2 eV": 13, "3 eV": 6.9, "5 eV": 5.0}, "plasmonic_quality_−ε1/ε2_at_633_nm": 0.87, "colour_CIELAB": {"L*": 85, "a*": -1, "b*": 12, "C*": 12}, "sunlight_absorbed_by_an_opaque_piece_percent": 31, "daylight_through_a_10_nm_film_percent": 36, "width_of_hyperbolic_range_eV": 0.0, "absorption_of_a_small_sphere_in_water_um2_per_um3": {"400 to 700 nm": 28, "700 to 1350 nm": 4.3}, "mean_interband_ε2_from_800_to_2500_nm": 44}, "structure": {"cell": {"a": 4.109, "c": 11.219}, "sites": [["Ca", "2g", 0, 0.5, 0.2554], ["Pd", "1a", 0, 0, 0], ["Pd", "1b", 0.5, 0.5, 0], ["Pd", "2g", 0, 0.5, 0.6533], ["Ag", "1c", 0.5, 0.5, 0.5], ["Ga", "1d", 0, 0, 0.5], ["Ga", "2g", 0, 0.5, 0.8713]], "relaxed_in": "r²SCAN", "starting_structure": "a calculated one from the Alexandria database"}, "ground_state": {"method": "r²SCAN", "program": "dft", "energy_above_hull_meV_per_atom": 59, "magnetic_order": "none"}, "notes_on_the_results": {"notes": ["The free electrons' plasma energy is 4.59 eV (4.5 across c and 4.8 along c). The mean ε₁ first rises through zero at 6.80 eV, but with an ε₂ of 2.8 that is too damped to count as a plasmon. With such a loss a zero counts only if its width is under a fifth of its energy, and this one's width is 4.30 eV. The lowest zero that is sharp, or has little loss, is the plasmon at 10.73 eV.", "The mean ε₂ of the transitions between bands is already over 1 at 0.3 eV, the lowest energy that is looked at, so no onset is given. A clear window, in which it stays under 1 just above the plasmon, is looked for only where the plasmon lies under 5 eV.", "At 633 nm, depending on the polarisation, it reflects 67% across c and 75% along c, a contrast of 8 points.", "The absorption of a small sphere of it in water has no strong, clear peak between 0.5 and 5 eV, but rises to 87 μm² per μm³ by 5 eV. The sphere's plasmon needs ε₁ near −3.5 and a small ε₂.", "From 6.28 eV to 7.09 eV, ε₁ is negative for one polarisation and positive for another, and that is the widest of several such stretches. But to count as hyperbolic it has to be larger in size than ε₂ in both, and no such range is 0.05 eV wide. Within that stretch it comes nearest at 6.88 eV, where ε is 0.28 + 3.1i across c and −0.35 + 2.3i along c."]}, "run_times": {"this_property": ["r²SCAN single point with independent-particle optics (10 atoms, 324 k-points, 162-point k-mesh for the optics, 165 bands, k·p interpolation between the k-points): 2.7 min on 4 vCPUs (AMD EPYC)."]}}